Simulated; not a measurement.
{"formula": "PbTiO3", "space_group": "P2/c", "property": "Bader charges", "method": {"name": "r²SCAN, with Bader's analysis of the density", "program": "our DFT code", "known_error": "In our tests on over 100 crystals, our DFT code's and VASP's mean charges of an element differed by 0.01 e in the median, and by about 0.3 e at most, in perchlorates, where our DFT code's match a calculation with all the electrons."}, "notes": ["A Bader charge is not an oxidation state: in a salt it's usually smaller, and in an alloy it also counts how the atoms share the space.", "Our own script averages the atoms' charges, and gives any maximum of the density on a bond between two like atoms of a non-metal or metalloid to those atoms.", "The values leave out spin–orbit coupling.", "The remaining notes are on the crystal's structure and ground state.", "In a wide-gap oxide of Ti, V, Nb, Ta, Mo or W, the gap in r²SCAN is typically 0 to 15% below the measured edge of absorption, by our tests.", "With spin–orbit coupling a gap in r²SCAN is usually too narrow, so it needn't be nearer the real one than the gap without."], "caution": "The crystal's structure or ground state is in some doubt; see the notes after the results.", "values": {"mean_charges_e": {"Pb": 1.4, "Ti": 2.25, "O": -1.22}, "mean_basin_volumes_Å3": {"Pb": 25.1, "Ti": 8.4, "O": 17.2}}, "structure": {"cell": {"a": 5.68, "b": 5.169, "c": 6.022, "beta": 105.38}, "sites": [["Pb", "2e", 0, 0.2089, 0.25], ["Ti", "2f", 0.5, 0.706, 0.25], ["O", "2b", 0.5, 0.5, 0], ["O", "4g", 0.2293, 0.1032, 0.6521]], "relaxed_in": "r²SCAN", "starting_structure": "a calculated one from the Alexandria database"}, "ground_state": {"method": "r²SCAN", "program": "our DFT code", "energy_above_hull_meV_per_atom": 52, "magnetic_order": "none"}, "notes_on_the_results": {"notes": ["The remaining notes are on the crystal's structure and ground state.", "The crystal's relaxation began in space group C2/c with 20 atoms in the primitive cell, and ended within 0.03 Å of the higher symmetry of space group P2/c.", "The crystal lies 52 meV per atom above another structure of this formula, a measured one (COD 2107521) in space group P4mm."]}, "run_times": {"this_property": ["Our DFT code, r²SCAN single point with Bader charges (10 atoms, 240 k-points): 20 s on 4 vCPUs (AMD EPYC)."]}}